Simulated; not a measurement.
{"material": "amorphous In₄₁Zn₃₁Ga₂₈ oxide", "family": "amorphous oxide semiconductors", "design": {"base": "In", "second": "Ga", "second_percent": 28, "third": "Zn", "third_percent": 31, "fourth": null, "fourth_percent": 0}, "nominal_atomic_percent": {"Ga": 11.94, "In": 17.48, "O": 57.36, "Zn": 13.22}, "method": "One cell of this glass, which learned potentials quenched from the melt and DFT then relaxed. One cell's values scatter about the glass's. Springs kept the hot anions from pairing. So fast a quench leaves more disorder than a real glass has, and the composition may really crystallise or unmix. VASP then calculated the cells in r²SCAN+rVV10 at one k-point, without spin. A cell counts as relaxed if no force is over 0.15 eV/Å. A learned potential proposes how the ions follow a strain or a field, and directions in which it slides are pinned. That can leave one cell's modulus a fifth too high. The moduli are Voigt's averages, an upper bound. Neighbours are counted within 1.32 times the cation's usual distance to its three nearest anions, and their means are over the cations. The mean bond length averages each kind of bond's median. The formation energy is from the elements' crystals and molecules, whose runs had their own cutoff and k-meshes, with no correction. The electrons' responses are plain r²SCAN's. The spectrum is of independent electrons on a finer mesh, with the empty bands raised by HSE06's shift. Tauc's line is fitted where α is 30,000 to 200,000 per cm, and no gap is given where it ends well below the cells' lowest transitions. The index is at 633 nm, from ε∞ in a finite field, with that spectrum's dispersion.", "check_against_measurements": {"summary": "Against measurements on dense films and bulk glasses of oxides and oxynitrides, this method's mean error, and its root-mean-square error in a change, were: density 1% low and 5% (45 cases); Young's modulus 18% low and 21% (29 cases); index 1% high and 3% (34 cases); dielectric constant κ 3% low and 37% (76 cases); Tauc gap 13% low and 23% (31 cases, and 1 with no value). Over amorphous materials of all sorts, they were 1% high and 2% for 50 bond lengths, and 1% high and 13% for 53 coordination numbers. No formation energy or thermal conductivity was compared.", "properties": {"density": {"bar": "met", "least_change_taken_as_resolved": "12%"}, "Young's modulus": {"bar": "missed, with an error in a change of 21% (23% among films), against a bar of 11% and 64% for predicting no change", "least_change_taken_as_resolved": "26%"}, "refractive index": {"bar": "missed, with an error in a change of 4.1% among films, against a bar of 3.5% and 19% for predicting no change", "least_change_taken_as_resolved": "7%"}, "dielectric constant κ": {"bar": "missed, with an error in a change of 37% (45% among films), against a bar of 15% and 90% for predicting no change", "least_change_taken_as_resolved": "57%"}, "mean bond length": {"bar": "missed, with an error in a change of 2.7% among films, against a bar of 2% and 22% for predicting no change", "least_change_taken_as_resolved": "4%"}, "mean coordination number": {"bar": "missed, with an error in a change of 13% (15% among films), against a bar of 10% and 69% for predicting no change", "least_change_taken_as_resolved": "17%"}}}, "atoms_in_the_cell": {"Ga": 12, "In": 18, "O": 58, "Zn": 13}, "density_g_per_cm3": 6.105, "youngs_modulus_gpa": 97.407, "mean_coordination": 5.0, "mean_bond_length_angstrom": 2.048, "formation_energy_ev_per_atom": -1.778, "bulk_modulus_gpa": 110.767, "shear_modulus_gpa": 35.985, "failures": [], "structure_from_the_learned_potential": {"cubic_cell_side_angstrom": 10.845, "positions_angstrom": {"Ga": [[7.781, 7.277, 3.286], [5.964, 5.96, 9.511], [2.174, 10.013, 7.953], [7.466, 10.678, 9.328], [9.868, 4.021, 7.137], [8.87, 2.776, 10.329], [9.039, 5.549, 9.266], [7.041, 4.461, 4.276], [8.799, 4.585, 1.8], [0.234, 1.054, 6.041], [3.294, 0.75, 1.569], [0.542, 0.653, 2.835]], "In": [[0.985, 2.137, 8.857], [3.89, 3.51, 3.641], [3.381, 9.935, 4.011], [3.895, 1.311, 6.526], [4.802, 8.92, 8.845], [10.705, 10.555, 10.839], [0.437, 6.099, 0.541], [6.831, 9.64, 5.898], [9.815, 6.821, 5.708], [7.188, 2.345, 7.653], [0.225, 8.257, 2.688], [3.481, 7.667, 6.446], [6.362, 2.017, 1.122], [1.357, 6.34, 8.388], [8.249, 10.061, 2.824], [3.483, 4.012, 10.759], [8.782, 2.092, 4.711], [5.687, 9.055, 1.307]], "O": [[2.254, 5.712, 10.312], [3.479, 1.358, 3.32], [2.551, 9.661, 6.123], [0.29, 7.773, 7.141], [1.769, 1.385, 6.96], [6.461, 8.484, 4.008], [8.131, 2.966, 1.162], [1.852, 7.113, 1.815], [0.582, 4.129, 8.16], [8.977, 5.678, 7.384], [10.391, 10.26, 6.26], [7.149, 0.197, 7.539], [10.478, 6.729, 9.578], [10.524, 8.54, 0.723], [5.139, 2.499, 7.812], [1.256, 9.945, 3.596], [4.415, 1.749, 0.472], [5.893, 5.56, 7.72], [1.486, 0.838, 1.249], [1.972, 4.532, 3.916], [2.832, 2.696, 9.421], [8.512, 3.635, 8.695], [9.632, 4.589, 0.017], [7.265, 3.209, 5.719], [3.839, 4.561, 1.845], [7.89, 6.138, 4.877], [2.851, 5.752, 6.951], [7.724, 0.331, 4.548], [5.275, 5.169, 4.591], [7.681, 8.372, 1.564], [4.819, 7.29, 10.134], [4.931, 7.171, 1.932], [0.063, 1.701, 4.272], [10.227, 5.743, 2.326], [9.233, 8.386, 3.74], [5.559, 4.503, 10.568], [4.967, 0.02, 5.215], [6.051, 9.856, 10.188], [7.308, 5.588, 2.407], [10.756, 4.773, 5.652], [7.665, 6.618, 9.885], [8.895, 3.804, 3.585], [0.704, 7.285, 4.499], [7.303, 1.573, 9.947], [6.009, 2.9, 3.172], [3.552, 3.234, 5.737], [9.011, 9.687, 9.536], [3.885, 10.814, 8.298], [8.274, 8.269, 6.658], [3.804, 9.838, 1.884], [5.43, 8.312, 6.949], [6.461, 0.14, 2.094], [10.28, 1.681, 10.13], [1.003, 10.727, 9.093], [9.694, 2.192, 6.683], [2.753, 8.266, 8.43], [3.473, 7.787, 4.37], [9.821, 0.205, 1.947]], "Zn": [[1.855, 4.362, 5.944], [5.877, 1.058, 3.842], [5.613, 5.376, 1.508], [0.786, 8.99, 5.509], [10.842, 4.516, 3.75], [4.394, 1.526, 9.371], [7.173, 6.634, 6.784], [2.274, 6.39, 3.589], [4.718, 4.451, 6.719], [3.398, 7.02, 0.66], [8.741, 8.078, 10.744], [9.726, 9.106, 7.748], [5.16, 6.985, 3.886]]}}, "structure_relaxed_by_dft": {"cubic_cell_side_angstrom": 10.839, "positions_angstrom": {"Ga": [[7.781, 7.272, 3.281], [5.956, 5.96, 9.506], [2.169, 10.015, 7.944], [7.462, 10.67, 9.322], [9.862, 4.022, 7.134], [8.863, 2.777, 10.324], [9.034, 5.548, 9.254], [7.037, 4.458, 4.273], [8.798, 4.581, 1.802], [0.236, 1.055, 6.04], [3.291, 0.752, 1.563], [0.542, 0.655, 2.83]], "In": [[0.983, 2.138, 8.847], [3.893, 3.51, 3.644], [3.382, 9.926, 4.007], [3.895, 1.311, 6.523], [4.796, 8.922, 8.841], [10.695, 10.555, 10.831], [0.439, 6.101, 0.541], [6.824, 9.637, 5.892], [9.809, 6.815, 5.708], [7.185, 2.345, 7.644], [0.225, 8.25, 2.689], [3.477, 7.664, 6.443], [6.356, 2.018, 1.122], [1.362, 6.341, 8.384], [8.239, 10.053, 2.823], [3.479, 4.002, 10.756], [8.778, 2.086, 4.707], [5.684, 9.042, 1.302]], "O": [[2.251, 5.702, 10.307], [3.466, 1.355, 3.326], [2.549, 9.667, 6.11], [0.293, 7.763, 7.141], [1.777, 1.382, 6.962], [6.454, 8.488, 4.0], [8.125, 2.961, 1.169], [1.848, 7.108, 1.82], [0.59, 4.137, 8.157], [8.961, 5.682, 7.368], [10.39, 10.252, 6.265], [7.145, 0.198, 7.528], [10.472, 6.734, 9.574], [10.531, 8.543, 0.721], [5.141, 2.501, 7.805], [1.257, 9.937, 3.592], [4.415, 1.755, 0.47], [5.886, 5.555, 7.713], [1.48, 0.849, 1.233], [1.973, 4.517, 3.899], [2.828, 2.698, 9.408], [8.501, 3.641, 8.689], [9.639, 4.592, 0.022], [7.264, 3.2, 5.712], [3.84, 4.556, 1.843], [7.883, 6.136, 4.877], [2.858, 5.742, 6.944], [7.721, 0.327, 4.546], [5.261, 5.16, 4.595], [7.683, 8.365, 1.56], [4.807, 7.296, 10.133], [4.939, 7.169, 1.933], [0.063, 1.707, 4.27], [10.218, 5.759, 2.329], [9.235, 8.387, 3.745], [5.561, 4.489, 10.562], [4.966, 0.01, 5.219], [6.046, 9.847, 10.188], [7.301, 5.578, 2.412], [10.75, 4.764, 5.645], [7.66, 6.62, 9.882], [8.903, 3.797, 3.584], [0.705, 7.276, 4.499], [7.294, 1.576, 9.942], [6.004, 2.894, 3.172], [3.541, 3.222, 5.728], [9.014, 9.688, 9.536], [3.889, 10.807, 8.297], [8.271, 8.276, 6.654], [3.803, 9.827, 1.878], [5.434, 8.302, 6.944], [6.456, 0.139, 2.087], [10.278, 1.686, 10.128], [1.003, 10.725, 9.098], [9.684, 2.187, 6.685], [2.749, 8.259, 8.425], [3.473, 7.784, 4.37], [9.807, 0.207, 1.946]], "Zn": [[1.849, 4.354, 5.939], [5.87, 1.05, 3.843], [5.615, 5.371, 1.506], [0.785, 8.981, 5.502], [0.006, 4.506, 3.741], [4.4, 1.528, 9.367], [7.147, 6.655, 6.779], [2.279, 6.382, 3.595], [4.696, 4.445, 6.728], [3.398, 7.001, 0.675], [8.748, 8.069, 10.736], [9.724, 9.104, 7.752], [5.157, 6.976, 3.888]]}}, "run_times": ["melt and quench on the learned potential PET-MAD-S 1.6 (with VASP's single points, to correct its pressure), 6 runs (96 to 103 atoms): 3,188 to 4,651 s each on 16 vCPUs (AMD EPYC).", "r²SCAN+rVV10 relaxation in VASP, 6 runs (96 to 103 atoms): 2,521 to 7,274 s each on 16 vCPUs (AMD EPYC).", "r²SCAN response to a field in VASP, 4 runs (96 to 103 atoms): 1,683 to 5,808 s each on 16 vCPUs (AMD EPYC, Intel Xeon).", "r²SCAN+rVV10 force constants in VASP, 4 runs (96 to 103 atoms): 1,408 to 2,321 s each on 16 vCPUs (AMD EPYC).", "r²SCAN+rVV10 elastic constants in VASP, 6 runs (96 to 103 atoms): 2,405 to 4,410 s each on 16 vCPUs (AMD EPYC, Intel Xeon).", "HSE06 levels in VASP, 4 runs (96 to 103 atoms): 288 to 614 s each on 16 vCPUs (AMD EPYC, Intel Xeon).", "r²SCAN optical spectrum in VASP, 4 runs (96 to 103 atoms): 1,573 to 3,039 s each on 16 vCPUs (AMD EPYC, Intel Xeon)."]}